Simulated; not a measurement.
{"property": "binding of a point defect to a dislocation", "host": "GaP", "host_structure": "zinc-blende", "dislocation": "Lomer edge dislocation", "burgers_vector": "1/2⟨110⟩, 3.86 Å long", "line": "⟨110⟩", "glide_plane": "{001}", "core": "P core", "form": "5/7 ring (rings as seen along the line)", "defect": "C in place of P", "series": ["Substitutes for P, and its vacancy, at the Lomer edge dislocation (P core) in GaP, by defect", "C in place of P at the dislocations of GaP, by dislocation"], "definition": "The defect's energy in the perfect crystal less that at its best place found at the core, each over the same cell without it, so that a positive value means attraction. The defect is defined by the atoms added and removed, and may take any shape. The main value has the Fermi level at the middle of each method's own gap, and on each side the charge that HSE06 makes stable there, among those found. The cores' own bands keep their filling.", "cell": "A periodic cell of 560 atoms, 15.4 Å long along the line, has two straight dislocations of opposite sign. Each lies 19 Å from the nearest other, and the cell was strained to cancel its mean stress, except along the line. The two cores are chemically unlike, and can carry opposite charges, which shifts each one's electrostatic potential. One dislocation takes the defect.", "method": "Plane-wave PAW DFT in our DFT code, at 0 K, with no vibrations or spin–orbit coupling. Every run has a cutoff of 330 eV (the middle of its fade, and below the program's default for many elements) and Gaussian smearing of 0.01 eV. r²SCAN relaxed the structures, at its own lattice. The values in HSE06 and a dielectric-dependent r²SCAN hybrid (10.7% exact exchange, which is 1/ε∞ in r²SCAN) are single points on those. Each supercell's energy follows our DFT code's search for lower electronic states, magnetic ones included. The reference is a perfect supercell of 576 atoms with the same length along the line. Forces are under 0.02 eV/Å, at the k-point (¼, ¼, ¼). Charged cells have Kumagai and Oba's correction, with r²SCAN's static permittivity (a mean of 11.4), and the two cells are aligned by the potential at the atoms farthest from the cores. A charge counts only where our own test finds its carriers bound to the defect, and not spread through the cell or along a core. A carrier that only a hybrid's own relaxation would trap is missed.", "search": "At the core the learned potential PET-MAD made 57 relaxations, from unlike sites and from random leaps. At each charge of the main search another learned potential relaxed 36 starts. DFT relaxed 12 structures: the lowest of those and some sites picked for their strain or bonding, and at other charges its own lowest and some with a bond opened. The perfect crystal was searched likewise, with 3 in DFT.", "known_errors": "This kind of calculation missed its small check against measurements. In Si, r²SCAN binds neutral O 44% and neutral B 90% more strongly than measured, and neutral Au 53% more weakly, though measurements average over sites. A weaker check of sites, mostly against images of nitride alloys, passed with 9 of 10: in eight cases in GaN, AlN and diamond (four from one experiment) r²SCAN puts the solute on the observed side of the core, as its size alone would, and in GaN it picks the dislocation that gathers more Al, but not the one that gathers more Mg. Binding energies in other hosts, and the charge levels, are unchecked. In 15 repeats, a cell with 1.8 times the atoms changed r²SCAN's binding by 0.025 eV (3%) on average, and by up to 0.08 eV (20%) for a charged dopant in GaAs. In 5, a longer line changed it by 0.016 eV (1%) on average. In 29 random cases, two searches from different seeds, one twice as wide and neither with exchanges of atoms, gave main values within 0.05 eV in 25. For a vacancy and an interstitial in SiC they differed by 0.6 and 0.7 eV (19 and 66%). In 6 cases the energy at some charge differed by over 0.1 eV, so the other charges and the levels are less sure. On 67 bindings in 14 semiconductors, r²SCAN in VASP differed by 0.024 eV (2%) on average, and at most by 0.18 eV (43%), for Cu in InP. That leaves out five in which VASP ended in another spin state, and those in which it gave no value. In 58 tests of r²SCAN, PBEsol and RPBE on small cells, these settings gave forces within 0.5% of those at 600 eV with the default cores.", "doubts": ["A charged defect's binding here includes the electrostatic potential of a charged line, which depends on the distance to the other core, and in a real crystal on its screening.", "Some of these results are doubtful; see the notes after them."], "charge": {"at_the_core": -1, "in_the_perfect_crystal": -1}, "binding_energy_eV": {"r²SCAN": 1.3, "HSE06": 1.32, "dielectric-dependent r²SCAN hybrid": 1.36}, "agreement": "All find attraction. They span 0.06 eV, or 5% of their mean size.", "by_charge": {"+1": {"r²SCAN at the core": "leaves holes in a band", "r²SCAN in the perfect crystal": "leaves holes in a band"}, "0": {"r²SCAN at the core": "leaves holes in a band", "r²SCAN in the perfect crystal": "leaves holes in a band"}, "−1": {"r²SCAN at the core": "4 Ga at 1.94–1.97 Å, 0.0 μB", "r²SCAN in the perfect crystal": "4 Ga at 2.03 Å, 0.0 μB", "binding_eV": {"r²SCAN": 1.3, "HSE06": 1.32}}}, "charge_levels": {"about": "Transitions between the charges that count, in eV above the perfect crystal's valence edge, so with no shallow, hydrogen-like ones. HSE06 has only the charges that r²SCAN makes stable in or near its gap, at the core or in the crystal. The core's are given only within the window in which the clean core stays neutral, as judged by the clean array's bands and by opening a bond to trap two carriers.", "r²SCAN": {"crystal's_gap": 1.85, "in_the_perfect_crystal": "none found", "window": [0.34, 1.14], "at_the_core": "none found", "binding_eV_with_the_Fermi_level_at_the_window's_ends": [1.3, 1.3]}, "HSE06": {"crystal's_gap": 2.23, "in_the_perfect_crystal": "none found", "window": [0.37, 1.59], "at_the_core": "none found", "binding_eV_with_the_Fermi_level_at_the_window's_ends": [1.32, 1.32]}}, "by_place": {"about": "r²SCAN's binding at each unlike place that it relaxed, with the charge −1 there and in the perfect crystal. ", "columns": ["x from the core's middle (Å)", "y", "the clean site's volume (% over the crystal's)", "nearest atoms", "binding (eV)"], "rows": [[0.0, 3.8, -10.9, "4 Ga at 1.94–1.97 Å", 1.3], [3.6, 3.5, -6.8, "4 Ga at 1.97–2.01 Å", 0.83], [-1.1, 1.1, 0.9, "1 P + 3 Ga at 1.90–2.05 Å", 0.63], [-9.7, -7.9, -0.1, "4 Ga at 2.01–2.03 Å", 0.02, "between the dislocations"], [2.3, -2.2, 11.5, "4 Ga at 2.04–2.13 Å", -0.06]]}, "structures_in_r²SCAN": {"about": "Of the main states. Atoms are given in Å from the guest, with z along the line, and at the core y normal to {001}. The crystal's nearest neighbours are 2.36 Å apart. A Löwdin charge depends on its basis, and suits only a comparison of the two places.", "clean_core": {"period_ang": 3.86, "in_7.71_ang_of_line": {"rings_of_3_4_5_or_7_atoms": {"5": 4, "7": 4}, "atoms_without_their_four_usual_neighbours": {"P bonded to 3 Ga and 1 P": 4}}, "shortest_and_longest_bonds_ang": {"Ga–P": [2.26, 2.55], "P–P": [2.24, 2.24]}, "least_and_greatest_bond_angle_deg": [94, 128]}, "at_the_core": {"ang_from_the_core's_middle": 3.8, "side": "the extra half-plane's (compressed)", "clean_site's_Voronoi_volume_percent_over_the_crystal's": -10.9, "clean_site's_neighbours": {"Ga": 4}, "electron's_potential_energy_at_the_clean_site_over_the_far_atoms'_eV": 0.13, "nearest_atoms": "4 Ga at 1.94–1.97 Å", "ang_off_its_site": 0.07, "host_atoms_that_moved_over_0.3_bonds": 0, "Lowdin_charge_e": -0.82, "moment_added_to_the_cell_muB": 0.0, "charge_correction_eV": 0.06, "atoms": ["C 0.00 0.00 0.00", "Ga -1.48 -1.25 0.00", "Ga 1.48 -1.26 0.00", "Ga 0.00 1.11 -1.63", "Ga 0.00 1.11 1.63", "P -1.12 -2.71 -1.89", "P -1.12 -2.71 1.89", "P 1.12 -2.71 1.89", "P 1.12 -2.71 -1.89", "P -3.55 -0.27 0.00", "P 3.55 -0.27 0.00", "P -1.87 2.46 -1.89", "P 1.87 2.46 -1.89", "P -1.87 2.46 1.89", "P 1.87 2.46 1.89", "P 0.00 0.10 -3.76", "P 0.00 0.10 3.76"]}, "in_the_perfect_crystal": {"nearest_atoms": "4 Ga at 2.03 Å", "ang_off_its_site": 0.0, "host_atoms_that_moved_over_0.3_bonds": 0, "Lowdin_charge_e": -0.76, "moment_added_to_the_cell_muB": 0.0, "charge_correction_eV": 0.06, "atoms": ["C 0.00 0.00 0.00", "Ga 0.00 -2.03 0.00", "Ga 1.91 0.68 0.00", "Ga -0.95 0.68 1.66", "Ga -0.95 0.67 -1.66", "P 1.09 -3.09 1.88", "P 1.09 -3.09 -1.88", "P 3.27 0.01 1.88", "P 3.27 0.01 -1.88", "P -2.17 -3.09 0.00", "P -3.26 0.01 1.90", "P -1.09 3.08 -1.90", "P 2.19 3.08 0.00", "P -1.09 3.08 1.90", "P -3.27 0.01 -1.90", "P -0.01 0.01 3.79", "P -0.01 0.01 -3.79"]}}, "notes_on_the_results": {"doubts": ["So whatever happens over about 5 Å from a core may owe more to the cell than to a lone dislocation."]}, "run_times": ["r²SCAN relaxation of the host alone in the dipole's cell, with a search for lower electronic states, in our DFT code (560 atoms): 37 s on one H200.", "a search of a defect's sites and shapes, with the learned potential PET-MAD, 2 runs (560 to 576 atoms): 121 to 231 s each on 16 vCPUs (AMD EPYC, Intel Xeon).", "r²SCAN relaxation of the defect in the dipole's cell, with a search for lower electronic states, in our DFT code, 12 runs (560 atoms): 41 to 76 s each on one H100.", "relaxations with a learned potential, and not DFT, 6 runs (560 to 576 atoms): 2 to 8 s each on one shared H100.", "HSE06 single point of the defect in the dipole's cell, with a search for lower electronic states, in our DFT code (560 atoms): 84 s on one H100.", "HSE06 single point of the host alone in the dipole's cell, with a search for lower electronic states, in our DFT code (560 atoms): 84 s on one H200.", "r²SCAN relaxation of carriers that the clean core traps, in the dipole's cell, with a search for lower electronic states, in our DFT code, 2 runs (560 atoms): 68 to 69 s each on one H200.", "dielectric-dependent r²SCAN hybrid single point of the defect in the dipole's cell, with a search for lower electronic states, in our DFT code (560 atoms): 112 s on one H100.", "dielectric-dependent r²SCAN hybrid single point of the host alone in the dipole's cell, with a search for lower electronic states, in our DFT code (560 atoms): 104 s on one H200.", "r²SCAN relaxation of the host alone in the perfect supercell, with a search for lower electronic states, in our DFT code (576 atoms): 35 s on one H200.", "r²SCAN relaxation of the defect in the perfect supercell, with a search for lower electronic states, in our DFT code, 3 runs (576 atoms): 42 to 85 s each on one H100.", "HSE06 single point of the defect in the perfect supercell, with a search for lower electronic states, in our DFT code (576 atoms): 93 s on one H100.", "HSE06 single point of the host alone in the perfect supercell, with a search for lower electronic states, in our DFT code (576 atoms): 79 s on one H200.", "dielectric-dependent r²SCAN hybrid single point of the defect in the perfect supercell, with a search for lower electronic states, in our DFT code (576 atoms): 122 s on one H100.", "dielectric-dependent r²SCAN hybrid single point of the host alone in the perfect supercell, with a search for lower electronic states, in our DFT code (576 atoms): 112 s on one H200."]}